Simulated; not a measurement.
{"formula": "MgNi6In6", "space_group": "Immm", "property": "electric field gradients and quadrupole couplings", "method": {"name": "r²SCAN", "program": "our DFT code", "known_error": "In our tests on 74 crystals, none a known magnet or with a U, 83 quadrupole couplings lay typically 10% from the measured ones, but small ones can be far off, and in four salts with nearly degenerate d orbitals Fe's Mössbauer splittings were mostly 1.6 to 3 times too large."}, "notes": ["The gradients are for atoms at rest. Vzz is the tensor's principal value of largest size. A coupling is the size of eQVzz/h, for the isotope's tabulated quadrupole moment Q (Stone, IAEA, INDC(NDS)-0833, 2021). A site's number counts its element's sites in the structure's order.", "Spin–orbit coupling is left out, which can move the gradients at and beside In. In our tests it moved some heavy elements' by next to nothing, and Bi's in Bi₂Se₃ by over half.", "The gradients are those of the magnetic state, whose order, uneven filling of the orbitals or slight distortion can give a site a gradient or an asymmetry that the structure's symmetry forbids. Where it makes a site's atoms differ, the largest is given. An NQR line leaves out the hyperfine field of that order, which would split it."], "caution": "Some of these results are doubtful; see the notes after them.", "values": {"sites": {"Mg": {"Vzz_1e21_V_per_m2": -0.36, "asymmetry": 0.54, "isotope": "25Mg", "quadrupole_coupling_size_MHz": 1.72, "highest_NQR_line_MHz": 0.492}, "Ni1": {"Vzz_1e21_V_per_m2": -2.62, "asymmetry": 0.58, "isotope": "61Ni", "quadrupole_coupling_size_MHz": 10.3, "highest_NQR_line_MHz": 5.42}, "Ni2": {"Vzz_1e21_V_per_m2": -2.49, "asymmetry": 0.55, "isotope": "61Ni", "quadrupole_coupling_size_MHz": 9.74, "highest_NQR_line_MHz": 5.11}, "In1": {"Vzz_1e21_V_per_m2": 16.0, "asymmetry": 0.08, "Vzz_axis": "along b (towards a neighbouring Mg)", "isotope": "115In", "quadrupole_coupling_size_MHz": 300, "highest_NQR_line_MHz": 49.9}, "In2": {"Vzz_1e21_V_per_m2": -16.5, "asymmetry": 0.36, "Vzz_axis": "along b", "isotope": "115In", "quadrupole_coupling_size_MHz": 308, "highest_NQR_line_MHz": 50.9}, "In3": {"Vzz_1e21_V_per_m2": -16.7, "asymmetry": 0.4, "Vzz_axis": "along b", "isotope": "115In", "quadrupole_coupling_size_MHz": 311, "highest_NQR_line_MHz": 51.2}}}, "structure": {"cell": {"a": 5.236, "b": 8.795, "c": 9.056}, "sites": [["Mg", "2a", 0, 0, 0], ["Ni", "4h", 0, 0.2552, 0.5], ["Ni", "8k", 0.25, 0.25, 0.25], ["In", "4g", 0, 0.3185, 0], ["In", "4i", 0, 0, 0.337], ["In", "4j", 0.5, 0, 0.1713]], "relaxed_in": "r²SCAN", "starting_structure": "a calculated one from the Alexandria database"}, "ground_state": {"method": "r²SCAN", "program": "our DFT code", "energy_above_hull_meV_per_atom": 66, "magnetic_order": "ferromagnetic", "kind_of_order_is_decided_in_this_method": false}, "notes_on_the_results": {"notes": ["By Löwdin's projections, In1's p orbital along the axis of Vzz holds 0.70 electrons, and the two across it 0.82 each on average; In2's p orbital along the axis of Vzz holds 0.95 electrons, and the two across it 0.72 each on average; In3's p orbital along the axis of Vzz holds 0.98 electrons, and the two across it 0.79 each on average. These counts move charge from anions to cations, so they compare only between sites with like neighbours, and to about 0.03 electron. In our tests such counts followed large changes of a gradient, but not always those of about 10%.", "The gradient at Ni1 and Ni2 is less sure than the known error says. In our repeats of gradients over 0.3 × 10²¹ V/m² that passed our other checks, our DFT code's and VASP's sizes differed by over a quarter at 17 of 48 sites of Ni and 12 of 44 of Ir, against 4% of all others.", "At Mg, Ni1 and Ni2, a coarser mesh of k-points may change the gradient by up to a quarter, or by 0.04 × 10²¹ V/m² where it is small.", "The remaining notes are on the crystal's structure and ground state.", "The magnetic order is undecided, since the lowest states are too close to rank with confidence. DFT often gives a metal weak moments that the real one lacks, so this one's may not be real."]}, "run_times": {"this_property": ["Our DFT code, r²SCAN single point with electric field gradients, 2 runs (13 atoms, spin-polarised): 42 s (500 k-points) and 61 s (1,008 k-points) on 16 vCPUs (AMD EPYC).", "Our DFT code, r²SCAN single point (13 atoms, 500 k-points, spin-polarised): 56 s on 16 vCPUs (AMD EPYC).", "Together these used 42 vCPU-minutes."]}}